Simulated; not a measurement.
{"formula": "NiCuAuZn", "space_group": "Pmmm", "property": "electron–phonon coupling and superconductivity", "method": {"name": "Harmonic phonons and their coupling to the electrons by linear response in PBEsol, with spin–orbit coupling, and then the isotropic Eliashberg equations, with an assumed μ* of 0.13, the conventional value (arXiv:cond-mat/9604124), which we take at the phonons' root mean square energy", "program": "dft", "known_error": "In our tests on 11 heavy superconductors it gave 0.4 to 3.4 times the measured transition temperatures, and typically 0.8 times."}, "notes": ["The mesh of phonons stands for a supercell 11 Å wide. The electrons' smearing of 0.4 eV, with which the phonons were calculated, can hide a weak charge-density wave. For the sums over the Fermi surface, the phonons and their coupling were interpolated onto a much denser mesh.", "A transition temperature of zero means that none was found down to 0.1 K.", "It's in PBEsol since we don't run r²SCAN's linear response with spin–orbit coupling."], "caution": "Some of these results are doubtful; see the notes after them.", "values": {"electron_phonon_coupling_lambda": 0.13, "lambda_by_the_element_that_moves": {"Ni": 0.03, "Cu": 0.03, "Au": 0.04, "Zn": 0.03}, "three_lowest_branches_share_of_lambda_percent": 37, "most_strongly_coupled_share_of_the_zone_that_gives_half_of_lambda_percent": 34, "superconducting_temperature_K": 0.0, "superconducting_temperature_at_other_mu_star_K": {"0.10": 0, "0.16": 0}, "superconducting_temperature_anisotropic_K": 0.0, "sommerfeld_coefficient_with_phonon_enhancement_mJ_per_K2_per_mol_of_formula_units": 2.7, "states_of_both_spins_at_fermi_level_per_eV_per_atom": 0.25, "plasma_energy_eV": 5.0, "root_mean_square_fermi_speed_1e6_m_per_s": 0.71, "coupling_weighted_logarithmic_mean_phonon_energy_meV": 14, "coupling_weighted_root_mean_square_phonon_energy_meV": 17, "lambda_times_mean_square_phonon_energy_meV2": 36, "phonon_energy_below_which_half_of_lambda_lies_meV": 14, "highest_phonon_energy_meV": 30}, "structure": {"cell": {"a": 3.686, "b": 3.716, "c": 3.827}, "sites": [["Ni", "1a", 0, 0, 0], ["Cu", "1d", 0.5, 0, 0.5], ["Au", "1g", 0, 0.5, 0.5], ["Zn", "1f", 0.5, 0.5, 0]], "relaxed_in": "r²SCAN", "starting_structure": "a calculated one from the Alexandria database"}, "ground_state": {"method": "r²SCAN", "program": "dft", "energy_above_hull_meV_per_atom": 15, "magnetic_order": "none"}, "notes_on_the_results": {"notes": ["The values aren't for the structure given, but for the one to which it relaxes again in PBEsol without spin–orbit coupling, where its volume is 1.5% smaller.", "With an eighth of the points on the mesh for the Fermi surface, λ comes out 3% lower. The full mesh's density of states is within 3% of the converged one. The phonons' own mesh wasn't refined. The phonons were calculated directly at none of the wavevectors that would double the primitive cell, so an instability there could be missed."]}, "run_times": {"this_property": ["PBEsol single point (4 atoms, 180 k-points): 4 s on 4 vCPUs (Intel Xeon).", "PBEsol relaxation (4 atoms, 686 k-points, 5 steps): 14 s on 4 vCPUs (Intel Xeon).", "PBEsol relaxation (4 atoms, 4,056 k-points, 5 steps): 10 s on 16 vCPUs (Intel Xeon).", "PBEsol+SOC DFPT electron–phonon coupling with its ground state, Boltzmann resistivity and Eliashberg equations (4 atoms, 9×9×9 k-mesh, 3×3×3 q-mesh, 22×22×22 fine k- and q-mesh): 1.9 h on 60 vCPUs (Intel Xeon).", "Together these used 113 vCPU-hours."]}}